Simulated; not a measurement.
{"formula": "Cd4SeS3", "space_group": "R3m", "property": "refractive index and optical absorption", "method": {"name": "r²SCAN+rVV10 by independent particles, moved to HSE06's gap, without excitons, local fields, phonons or spin–orbit coupling", "program": "dft", "known_error": "In our tests on 54 crystals with direct gaps over 1.2 eV, it missed the refractive index measured below the gap by 3% on average, while Abbe numbers were about a quarter too high, and absorption near the edge was often only half the measured."}, "notes": ["The onsets share the error of HSE06's gap. In our tests on 150 semiconductors to which it gave 1 to 4 eV, HSE06 missed the measured gap by 0.3 eV on average, and was up to about 1 eV too narrow in ionic ones.", "The remaining notes are on the crystal's structure and ground state.", "The gap in r²SCAN+rVV10 is typically 20 to 30% too narrow, by our tests."], "caution": "Some of these results are doubtful; see the notes after them.", "values": {"refractive_index_at_long_wavelengths": 2.35, "electronic_permittivity": 5.54, "refractive_index_at_589_nm": 2.57, "refractive_index_at_589_nm_by_polarisation": {"across c": 2.54, "along c": 2.62}, "birefringence_at_long_wavelengths": 0.0, "birefringence_at_589_nm": 0.081, "abbe_number": null, "onset_of_direct_absorption_at_1_per_μm_eV": 1.78, "onset_above_band_gap_eV": 0.07, "onset_of_direct_absorption_at_10_per_μm_eV": 3.23, "direct_absorption_at_589_nm_per_μm": 3.1, "efficiency_of_an_ideal_solar_cell_0.5_μm_thick_by_direct_absorption_percent": 25.5}, "measured": ["Measured on CdSe0.25S0.75 (alloy, P63mc): refractive index 2.32 (film, transmission)."], "structure": {"cell": {"a": 4.179, "c": 40.997}, "sites": [["Cd", "3a", 0, 0, 0], ["Cd", "3a", 0, 0, 0.2447], ["Cd", "3a", 0, 0, 0.4964], ["Cd", "3a", 0, 0, 0.7481], ["Se", "3a", 0, 0, 0.3091], ["S", "3a", 0, 0, 0.0617], ["S", "3a", 0, 0, 0.5582], ["S", "3a", 0, 0, 0.8099]], "relaxed_in": "r²SCAN+rVV10", "starting_structure": "a calculated one from the Alexandria database"}, "ground_state": {"method": "r²SCAN+rVV10", "program": "dft", "energy_above_hull_meV_per_atom": 7, "magnetic_order": "none"}, "notes_on_the_results": {"notes": ["Every transition is moved up by 0.55 eV, which makes the least direct gap 1.71 eV, as in HSE06. That is also its band gap.", "The transition across r²SCAN+rVV10's least direct gap, at Γ, is allowed: its Kane energy 2|p|²/m is 3.4 eV, as a mean over polarisations (5.1 across c and 0.00 along c). That is summed over the 2 transitions within about 0.03 eV of the lowest.", "Some polarisation reaches 1 per μm at 1.75 eV, and at 1.96 eV all of them do, a spread of 0.22 eV. By axis, it is first reached at 1.75 eV across c and 1.96 eV along c.", "Up to 9 eV, the mean ε₂, smoothed, has peaks of 9.4 at 6.4 eV and 7.7 at 8.5 eV.", "Light of 589 nm lies above the direct gap, so the index there is the real part of a complex one, which we haven't tested and which can change fast with the wavelength. The mean index rises by 0.0077 from 656 to 486 nm, for an Abbe number of 203.6, which doesn't count, since the crystal absorbs at or near those wavelengths.", "Sunlight (AM1.5G) offers 22.1 mA/cm² above the band gap of 1.71 eV, of which a film 500 nm thick on a mirror, with no reflection at its front, absorbs 19.7. With only the radiative loss of a perfect absorber with that gap, a film's efficiency would be 25.5%.", "Spin–orbit coupling, which is left out, narrows the band gap by 0.10 eV, and may move the onsets by as much.", "The remaining notes are on the crystal's structure and ground state.", "Another structure of this formula, one from Alexandria in space group Pmn2_1, lies 5 meV per atom below the crystal."]}, "run_times": {"this_property": ["HSE06 single point (8 atoms, 100 k-points): 57 s on 16 vCPUs (AMD EPYC).", "r²SCAN+rVV10 single point with independent-particle optics, 2 runs (8 atoms, 100 k-points): 33 s (1 k-point for the optics, 13 empty bands) and 3.5 min (38 empty bands) on 4 vCPUs.", "Together these used 31 vCPU-minutes."]}}